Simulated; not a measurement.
{"formula": "Cs2CuPuBr6", "space_group": "C2/m", "property": "magnetic ordering temperature, exchange couplings and magnons", "method": {"name": "r²SCAN+U (U = 1 eV on Pu) fit to collinear orders' energies, with a classical Monte Carlo", "program": "The DFT code and UppASD 6.0.2", "known_error": "Our tests had too few crystals with such spins to give its error."}, "notes": ["These values belong to the calculated collinear order, which may well not be the real one, and another order would have others.", "The couplings are from the energies of collinear orders, with the relaxed crystal held. 12 runs were made, in cells of up to 40 atoms. The k-meshes have 8 to 18 points.", "The Curie–Weiss temperature is much rougher than an ordering temperature, and can have the wrong sign where couplings compete.", "With the same couplings, quantum spins S would have mean-field and Curie–Weiss temperatures (S + 1)/S times as large as these classical ones.", "With a U the couplings and magnons may still be too strong. Classical spins order too low, which can hide that in the temperature.", "The remaining notes are on the crystal's structure and ground state.", "r²SCAN binds monovalent Cu in halides too weakly against divalent Cu and the metal, by 0.3 to 0.5 eV for each Cu atom in our tests against measurement. So it makes the real CuCl, CuBr and CuI unstable, and halides with less Cu too stable.", "An order of f orbitals can distort a crystal far more here than it really does.", "r²SCAN+U can choose the wrong magnetic order, or give one to a crystal that really has none."], "caution": "Some of these results are doubtful; see the notes after them.", "structure": {"cell": {"a": 13.249, "b": 8.013, "c": 6.824, "beta": 91.65}, "sites": [["Cs", "4i", 0.3491, 0, 0.2269], ["Cu", "2a", 0, 0, 0], ["Pu", "2c", 0, 0, 0.5], ["Br", "4i", 0.148, 0, 0.8241], ["Br", "8j", 0.1041, 0.2556, 0.294]], "relaxed_in": "r²SCAN+U (U = 1 eV on Pu)", "starting_structure": "a calculated one from the Alexandria database"}, "values": {"curie_temperature_K": null}, "ground_state": {"method": "r²SCAN+U", "program": "dft", "energy_above_hull_meV_per_atom": 16, "magnetic_order": "ferromagnetic", "kind_of_order_is_decided_in_this_method": false}, "notes_on_the_results": {"notes": ["Because of the f moments of Pu, none of the figures below is given as a value.", "They are fitted to E = −Σ J e·e over pairs of unit vectors, so a positive J favours parallel spins. There are 3 couplings, out to 8.0 Å, which take in those of longer bonds. The fit misses the energies by 0.00 meV per spin, where those energies span 0.35 meV per spin. The spins are Pu 5.0 μB, by the orders' net moments. Spin–orbit coupling is left out, and the functional describes the f moments of Pu badly, so what follows may be far from the truth. One of the orders lies 0.10 meV per spin below the calculated order.", "The chief couplings in meV, each with the first atom's number of such neighbours: Pu–Pu +0.12 (2 at 6.82 Å), −0.03 (4 at 7.74 Å), −0.02 (2 at 8.01 Å).", "All of one atom's couplings add up to: Pu +0.11 meV.", "Cooled in UppASD, the model ends in a spiral with a period of about 12 Å, 0.10 meV per spin below this order. That gain is 66.5% of the cooled state's energy. In that state the Pu–Pu pairs at 7.74 Å that are parallel in this order have a mean cosine of −0.71, and the Pu–Pu pairs at 8.01 Å that are parallel in this order have a mean cosine of 0.00.", "In a classical Monte Carlo (UppASD) the cooled state orders at 0.57 K, against 1.2 K in mean field. That state isn't the collinear order that was calculated. The Curie–Weiss temperature is +0.41 K for these classical spins.", "The remaining notes are on the crystal's structure and ground state.", "The crystal's relaxation moved far from the starting structure.", "The crystal's relaxation began in space group P-3m1 with 10 atoms in the primitive cell, and didn't keep that symmetry.", "The ground state's moments on plutonium are the spins alone, without the orbital moments that spin–orbit coupling brings. The real moments on plutonium, and their order, may be quite different, or they may vanish.", "The magnetic order is undecided, since the lowest states are too close to rank with confidence."]}, "run_times": {"this_property": ["r²SCAN+U single point, 12 runs (spin-polarised): from 24 s (20 atoms, 18 k-points) to 3.1 min (40 atoms, 8 k-points) on 16 vCPUs, summing to 15 min.", "UppASD, classical Heisenberg Monte Carlo temperature scan with the model's ground state (1 spin and 4 couplings per cell, supercells of some thousands of spins): 58 s on 16 vCPUs (AMD EPYC).", "Together these used 4.3 vCPU-hours."]}}